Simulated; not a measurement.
{"formula": "Ti3NSe", "space_group": "Cmcm", "property": "optical response and colour of a metal", "method": {"name": "r²SCAN", "program": "dft", "known_error": "In our tests on 21 metals, its reflectance near 633 nm missed the measured one by 4 percentage points in the median, but by 19 to 28 in copper, TiN and AuAl₂, and in an earlier test by 38 in VN."}, "notes": ["The spectrum is that of independent particles, without local fields or spin–orbit coupling. The free electrons' damping isn't calculated, but taken as 0.1 eV. The transitions between bands are smeared by 0.1 eV, and their lifetimes, which would smooth peaks and dips, are left out.", "A reflectance is a flat surface's at normal incidence, and the colour is that of its mirror reflection in daylight. They and ε are means over polarisations. The film is free-standing and has that mean ε, and the sunlight is AM1.5G. The sphere is far smaller than the wavelength, and a value for a range is a mean over photon energy.", "The lowest plasmon is taken as the first energy at which ε₁ rises through zero with an ε₂ under 2, or under 5 if that zero is sharp. The strongest peak of energy loss can lie far higher. Over 8 eV ε₁ often grazes zero, so the plasmon can be many eV wide, and another zero could have counted. Its energy hasn't been tested against measurement."], "values": {"unscreened_plasma_energy_of_free_electrons_eV": 3.3, "least_unscreened_plasma_energy_over_polarisations_eV": 2.73, "polarisation_of_plasmon_and_onset": "along c", "lowest_plasmon_eV": 20.65, "interband_onset_eV": null, "reflectance_percent": {"450 nm": 52, "550 nm": 56, "633 nm": 57, "650 nm": 57}, "permittivity_at_633_nm": {"ε1": -2.3, "ε2": 22}, "interband_ε2": {"0.5 eV": 47, "0.75 eV": 49, "1 eV": 47, "1.25 eV": 34, "1.5 eV": 26, "2 eV": 21, "3 eV": 12, "5 eV": 7.4}, "plasmonic_quality_−ε1/ε2_at_633_nm": 0.11, "colour_CIELAB": {"L*": 79, "a*": 1, "b*": 3, "C*": 3}, "sunlight_absorbed_by_an_opaque_piece_percent": 41, "daylight_through_a_10_nm_film_percent": 24, "width_of_hyperbolic_range_eV": 0.0, "absorption_of_a_small_sphere_in_water_um2_per_um3": {"400 to 700 nm": 17, "700 to 1350 nm": 4.8}, "mean_interband_ε2_from_800_to_2500_nm": 40}, "structure": {"cell": {"a": 3.248, "b": 10.576, "c": 7.805}, "sites": [["Ti", "4c", 0, 0.0509, 0.25], ["Ti", "8f", 0, 0.3739, 0.056], ["N", "4a", 0, 0, 0], ["Se", "4c", 0, 0.7397, 0.25]], "relaxed_in": "r²SCAN", "starting_structure": "a calculated one from the Alexandria database"}, "ground_state": {"method": "r²SCAN", "program": "dft", "energy_above_hull_meV_per_atom": 45, "magnetic_order": "none"}, "notes_on_the_results": {"notes": ["The free electrons' plasma energy is 3.30 eV (3.2 along a, 2.7 along b and 3.8 along c). The plasmon is given for light polarised along c, where the crystal conducts best. That polarisation's ε₁ first rises through zero at 0.62 eV, but with an ε₂ of 49 that is too damped to count as a plasmon. The lowest zero that is sharp, or has little loss, is the plasmon at 20.65 eV.", "For light polarised along c, the ε₂ of the transitions between bands is already over 1 at 0.3 eV, the lowest energy that is looked at, so no onset is given. A clear window, in which it stays under 1 just above the plasmon, is looked for only where the plasmon lies under 5 eV.", "At 633 nm, depending on the polarisation, it reflects 54% along a, 57% along b and 60% along c, a contrast of 6 points.", "The absorption of a small sphere of it in water has no strong, clear peak between 0.5 and 5 eV, but rises to 50 μm² per μm³ by 5 eV. The sphere's plasmon needs ε₁ near −3.5 and a small ε₂.", "From 6.02 eV to 6.58 eV, ε₁ is negative for one polarisation and positive for another, and that is the widest of several such stretches. But to count as hyperbolic it has to be larger in size than ε₂ in both, and no such range is 0.05 eV wide. Within that stretch it comes nearest at 6.20 eV, where ε is 1.9 + 7.8i along a, −0.56 + 7.2i along b and 0.76 + 5.8i along c."]}, "run_times": {"this_property": ["r²SCAN single point with independent-particle optics (10 atoms, 432 k-points, 216-point k-mesh for the optics, 131 bands, k·p interpolation between the k-points): 91 s on 4 vCPUs (AMD EPYC)."]}}